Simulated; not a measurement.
{"formula": "Y2Ir5GaB2", "space_group": "P4/mbm", "property": "Bader charges", "method": {"name": "r²SCAN, with Bader's analysis of the density", "program": "our DFT code", "known_error": "In our tests on over 100 crystals, our DFT code's and VASP's mean charges of an element differed by 0.01 e in the median, and by about 0.3 e at most, in perchlorates, where our DFT code's match a calculation with all the electrons."}, "notes": ["Sites are numbered by element in the order of the structure's list, and are given only where an element's atoms differ by 0.05 e or more.", "A Bader charge is not an oxidation state: in a salt it's usually smaller, and in an alloy it also counts how the atoms share the space.", "Our own script averages the atoms' charges, and gives any maximum of the density on a bond between two like atoms of a non-metal or metalloid to those atoms.", "Electrons between the atoms, as in an electride, count as an atom's unless the density has a maximum there.", "The values leave out spin–orbit coupling."], "values": {"mean_charges_e": {"Y": 1.74, "Ir": -0.82, "Ga": 0.59, "B": 0.01}, "charges_of_unlike_sites_e": {"Ir1": -0.67, "Ir2": -0.85}, "mean_basin_volumes_Å3": {"Y": 12.3, "Ir": 18.6, "Ga": 11.9, "B": 7.0}}, "structure": {"cell": {"a": 9.552, "c": 3.141}, "sites": [["Y", "4g", 0.1771, 0.6771, 0], ["Ir", "2c", 0, 0.5, 0.5], ["Ir", "8j", 0.0684, 0.2195, 0.5], ["Ga", "2a", 0, 0, 0], ["B", "4g", 0.3781, 0.8781, 0]], "relaxed_in": "r²SCAN", "starting_structure": "a calculated one from the Alexandria database"}, "ground_state": {"method": "r²SCAN", "program": "our DFT code", "energy_above_hull_meV_per_atom": 15, "magnetic_order": "none"}, "run_times": {"this_property": ["Our DFT code, r²SCAN single point with Bader charges (20 atoms, 324 k-points): 25 s on 16 vCPUs (AMD EPYC)."]}}